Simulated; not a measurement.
{"formula": "Ba6BiSe2At3", "space_group": "C2/m", "property": "relaxed structure and formation energy", "method": {"name": "r²SCAN+rVV10", "program": "dft", "known_error": "On compounds with a large volume per atom in our tests, it missed measured formation enthalpies by 0.06 eV per atom and volumes by 1.7% on average."}, "notes": ["A learned potential took the relaxation's first steps, and DFT finished it. No distortion of lower symmetry was looked for, except any that an order of spins or orbitals brings, so the crystal may be unstable against one.", "The values with spin–orbit coupling rest on a further run, with no atom moved. All the others leave it out. In our tests on four compounds of Pb, formation energies lay 0.12 eV per atom below measured enthalpies on average without the coupling, and 0.03 below with it.", "The hull is built from a list of measured and predicted phases of these elements, in the same method. Most of those were relaxed by a learned potential and then loosely by DFT, which in a few left the potential's cell as it was.", "The states at the Fermi level are averaged over about 0.1 eV.", "A label such as Ba1 counts that element's sites, in the structure's order.", "Our list of phases has no other structure of this formula, so none was compared.", "Nearly all the compounds of At from which the hull is built are copies of like elements' compounds, so a missing competing phase is likelier than usual.", "Spin–orbit coupling, left out unless a result names it, is strong in At. In our r²SCAN tests it raised four astatides' formation energies by 0.2 eV per At atom, lowered KAtF₄'s by as much, and narrowed the astatides' gaps by up to 0.9 eV.", "Astatine has no stable isotope, so this crystal is radioactive."], "values": {"formation_energy_eV_per_atom": -1.768, "energy_above_hull_meV_per_atom": 0, "band_gap_eV": 0.0, "states_at_fermi_level_per_eV_per_atom": 0.44, "unenhanced_sommerfeld_coefficient_mJ_per_K2_per_mol_of_atoms": 1.04, "density_g_per_cm3": 5.97, "volume_Å3_per_atom": 42.22, "magnetic_order": "none", "formation_energy_with_spin_orbit_eV_per_atom": -1.709, "band_gap_with_spin_orbit_eV": 0.0, "states_at_fermi_level_with_spin_orbit_per_eV_per_atom": 0.44, "dimensions_of_bonding": 3, "is_polar": false, "nearest_neighbours_Å": {"Ba–Se": 3.27, "Ba–Bi": 3.39, "Ba–At": 3.6}, "neighbours": {"Ba1": "2 Se at 3.27 Å, 1 Bi at 3.39 Å and 3 At (1 at 3.60 and 2 at 3.67 Å)", "Ba2": "2 Se at 3.28 Å, 1 Bi at 3.40 Å and 3 At (1 at 3.64 and 2 at 3.70 Å)", "Bi": "6 Ba (2 at 3.39 and 4 at 3.40 Å) [octahedron, angles 85 to 95°]", "Se": "6 Ba (2 at 3.27 and 4 at 3.28 Å)", "At1": "6 Ba (2 at 3.60 and 4 at 3.70 Å)", "At2": "6 Ba (2 at 3.64, 2 at 3.67 and 2 at 3.70 Å)"}, "lowest_mixture_of_other_formulas": [{"formula": "Ba2SeAt", "space_group": "R-3m", "share_of_atoms": 0.5, "formation_energy_eV_per_atom": -1.905, "structure_is_by_analogy": true}, {"formula": "Ba6Bi2SeAt3", "space_group": "C2/m", "share_of_atoms": 0.5, "formation_energy_eV_per_atom": -1.631, "structure_is_by_analogy": true}], "energy_above_that_mixture_meV_per_atom": 0}, "structure": {"cell": {"a": 8.402, "b": 14.567, "c": 8.742, "beta": 108.74}, "sites": [["Ba", "4i", 0.2746, 0, 0.7878], ["Ba", "8j", 0.2443, 0.1724, 0.2153], ["Bi", "2a", 0, 0, 0], ["Se", "4g", 0, 0.3328, 0], ["At", "2d", 0, 0.5, 0.5], ["At", "4h", 0, 0.1616, 0.5]], "relaxed_in": "r²SCAN+rVV10", "before_relaxation": {"source": "a guess, made by putting other elements into another crystal's structure, with its cell estimated from like compounds, by learned potentials and a fit to DFT's volumes", "space_group": "C2/m", "cell": {"a": 8.51, "b": 14.747, "c": 8.762, "beta": 108.9}, "sites": [["Ba", "4i", 0.2734, 0, 0.788], ["Ba", "8j", 0.2422, 0.1719, 0.213], ["Bi", "2a", 0, 0, 0], ["Se", "4g", 0, 0.3331, 0], ["At", "2d", 0, 0.5, 0.5], ["At", "4h", 0, 0.1618, 0.5]]}}, "notes_on_the_results": {"notes": ["The formation energy is relative to bcc Ba, rhombohedral Bi, trigonal Se and solid At₂ (a calculated form, as the solid has never been made).", "The relaxed crystal is itself among the listed phases, one built by analogy with a form of Ba₆BiSe₂I₃.", "No moments survive from a start with parallel spins."]}, "run_times": {"relaxation_and_ground_state": ["The learned potential PET-MAD, first guess at the structure, which DFT may not use (12 atoms): 7 s on 4 vCPUs (AMD EPYC).", "r²SCAN+rVV10 single point, 3 runs (12 atoms): from 16 s (80 k-points, light settings) to 39 s (3×3×3 k-mesh, spin-polarised) on 16 vCPUs (Intel Xeon), summing to 84 s.", "r²SCAN+rVV10 relaxation, 2 runs (12 atoms): 2.3 min (192 k-points, 2 steps) and 4.3 min (100 k-points, 13 steps) on 16 vCPUs (Intel Xeon).", "r²SCAN+rVV10 single point with band energies (12 atoms, 100 k-points, bands at 150 k-points): 26 s on 16 vCPUs (AMD EPYC).", "r²SCAN+rVV10 single point with density of states (12 atoms, 36 k-points, 288-point k-mesh for the density of states): 29 s on 16 vCPUs (Intel Xeon).", "r²SCAN+rVV10+SOC single point with density of states (12 atoms, 36 k-points, 288-point k-mesh for the density of states): 8.3 min on 16 vCPUs (Intel Xeon).", "Together these used 4.6 vCPU-hours."]}}